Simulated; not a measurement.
{"material": "amorphous SiO₂/largely crystalline HfO₂ with an oxide layer of W", "family": "dipole layers between amorphous silica and largely crystalline hafnia", "design": {"dopant": "W", "codopant": null, "share": 50}, "added_cations_1e14_per_cm2": {"W": 7.26}, "method": "Learned potentials made this structure. NEP89 quenched the two films, and PET-MAD relaxed them, and then, with every mass set to 25 u, melted the middle of the stack at 5000 K, held it at 3200 K for 4.5 ps, cooled it to 1400 K in 9 ps and then to 100 K, and relaxed it. r²SCAN at 500 eV (PAW, Γ point, dipole correction) then relaxed it for up to 12 steps, towards 0.12 eV/Å. Atoms tagged 0 stayed where the potentials put them, and those tagged 2 moved as one body. The undoped stacks' and crystalline oxides' values were calculated beforehand in the DFT code, with the same PAW files. A threshold shift is the vacuum step of a blank, which is the same stack with a layer of HfO₂, less this stack's.", "check_against_measurements": "This method missed its check: for six elements, differences between mean shifts were 0.32 V off, where 0.25 was allowed and predicting no change gives 0.44. That supports a large change's direction, and not its size. The other quantities are unchecked. No measured shift was compared for W.", "limits": "There is no silicon channel, gate metal or fixed charge, and the layer was put at the interface by hand. The potentials have no explicit long-range electrostatics. PET-MAD's energies favour large dipoles more than r²SCAN's do, so it probably exaggerates differences between layers. The slab's free faces can set its gap. The melt's height is fixed by an assumed volume for each oxide, which the added thickness mostly repeats.", "note": "This is one small glass. Its step scatters from glass to glass by 0.6 to 1.2 V, depending on the layer, so only the mean of many is a prediction. A state's shares are as the DFT code divides it among the atoms, and another division would give other shares.", "zero_of_the_shifts": "The blank only adds HfO₂ to HfO₂, which should shift nothing, yet its vacuum step lies 0.26 ± 0.05 V from that of the stack with no layer, for an unknown cause. So the zero of these shifts is unsure by about that much, and those from the blank were mostly more negative than the measured ones. This layer's mean shift is negative from the blank and positive from the stack with no layer, so the calculation doesn't show which way it moves a threshold.", "threshold_shift_of_all_cells_V": {"mean": -0.239, "standard_error": 0.08, "cells": 127, "mean_from_the_stack_with_no_layer": 0.022}, "r2SCAN": {"vacuum_step_hafnia_less_silica_eV": -2.033, "slab_gap_eV": 3.181, "highest_filled_state_shares": {"Si": 0.0, "O": 0.97, "Hf": 0.0, "W": 0.02}, "lowest_empty_state_shares": {"Si": 0.0, "O": 0.38, "Hf": 0.09, "W": 0.53}, "threshold_shift_V": 0.116, "largest_force_left_eV_per_angstrom": 1.015, "dopants": {"W": {"effective_coordination_number": 4.48, "oxygen_bond_angstrom": 1.831, "share_of_its_oxygens_on_Si": 0.06, "share_of_its_oxygens_on_Hf": 0.78}}, "Si_O_Si_bridges": 47, "oxygens_on_one_Si": 2, "O_O_bonds": 0}, "structure_from_the_learned_potentials": {"cell_angstrom": [10.5, 10.5, 31.0], "elements": "Si Si O O Si O Si O O O O O Si O O O Si O O O O Si O O Si O O O O O Si O O O O O O Si O O Si O O O Si O O O O O O Si O Si O O O Si O Si Si O Si Si Si Si Si O Si O Si O O O O Hf O Hf O O Hf O O Hf Hf Hf O Hf Hf O Hf O O O O O O O O Hf Hf O O O Hf Hf O Hf O O O O O Hf O O Hf Hf O O O Hf O O O O O Hf O O O Hf Hf O O O O Hf Hf Hf O O O O O O O W W O O O O O O W O O O W O W O W W O O O O W O O O O O O", "tags": "11101100101010010100111100111001100011101110011100100000011110100000011022212222111112112111122221212221221222112112221111211121112221221121212111111111111111111111111111111111", "positions_angstrom": [[9.735, 7.493, 11.676], [9.985, 4.628, 11.384], [9.49, 7.658, 10.091], [8.092, 8.083, 7.854], [0.214, 2.877, 9.159], [8.308, 7.494, 12.431], [3.524, 4.917, 7.879], [3.116, 3.634, 6.935], [1.987, 9.462, 10.654], [4.098, 6.416, 5.388], [4.096, 3.145, 11.465], [0.769, 2.7, 5.958], [1.328, 9.756, 12.125], [2.774, 8.664, 6.358], [2.64, 6.227, 7.52], [7.679, 1.423, 9.771], [5.498, 5.743, 6.02], [0.22, 4.309, 9.952], [1.29, 6.825, 5.432], [4.812, 10.078, 5.952], [4.328, 8.358, 10.224], [4.432, 4.529, 10.684], [10.472, 6.073, 11.949], [3.934, 0.439, 10.945], [6.309, 0.128, 6.146], [5.06, 5.32, 7.526], [5.659, 8.04, 12.508], [4.313, 5.947, 11.473], [3.413, 4.592, 9.435], [6.863, 2.955, 7.589], [2.055, 2.389, 6.915], [5.176, 1.983, 9.36], [2.141, 4.841, 13.049], [10.346, 6.828, 7.773], [1.585, 2.335, 8.473], [8.13, 5.674, 8.867], [0.859, 0.789, 12.364], [7.485, 0.846, 11.281], [6.124, 1.521, 11.844], [6.619, 6.899, 5.964], [10.208, 1.794, 11.86], [10.328, 1.761, 10.237], [6.535, 6.844, 10.447], [3.594, 10.123, 8.387], [2.75, 7.057, 6.127], [8.354, 4.788, 11.232], [5.998, 4.381, 10.193], [7.326, 9.728, 11.326], [6.418, 1.572, 5.387], [9.166, 7.465, 5.532], [8.74, 1.216, 12.194], [3.431, 10.082, 6.78], [10.021, 4.987, 6.021], [7.791, 7.989, 6.246], [2.642, 0.963, 6.417], [6.151, 4.342, 5.412], [6.517, 0.387, 7.731], [5.139, 7.31, 11.153], [0.055, 8.753, 12.221], [3.459, 9.719, 9.983], [4.809, 1.785, 10.936], [9.66, 3.036, 7.942], [7.252, 5.395, 10.199], [9.029, 7.041, 8.693], [10.364, 6.546, 6.162], [6.956, 3.012, 5.956], [6.589, 1.735, 8.616], [8.534, 3.008, 5.56], [9.867, 3.431, 6.367], [8.685, 2.203, 17.458], [7.169, 8.634, 12.513], [7.341, 9.453, 5.693], [6.048, 7.348, 25.607], [8.441, 9.097, 23.6], [3.241, 0.347, 25.555], [7.978, 0.574, 18.846], [5.719, 2.098, 23.796], [9.858, 0.344, 24.085], [6.048, 0.348, 25.608], [3.191, 9.099, 23.598], [9.59, 6.621, 16.563], [7.141, 3.948, 21.764], [6.938, 6.024, 20.435], [0.387, 2.102, 21.151], [8.611, 5.395, 21.488], [7.192, 9.097, 25.185], [7.32, 0.202, 20.777], [7.604, 1.972, 21.644], [4.606, 7.348, 24.081], [4.312, 0.229, 22.024], [8.906, 9.226, 21.266], [9.608, 0.578, 21.961], [3.745, 6.24, 17.583], [5.719, 5.597, 23.795], [3.19, 2.099, 23.598], [0.799, 0.344, 25.611], [3.19, 5.601, 23.598], [3.635, 1.121, 19.468], [8.489, 3.849, 25.559], [5.698, 4.328, 20.37], [1.944, 5.595, 25.186], [6.048, 3.849, 25.609], [0.469, 9.096, 23.798], [2.214, 9.383, 13.44], [7.193, 5.597, 25.186], [1.944, 2.095, 25.185], [4.538, 7.777, 22.011], [7.193, 2.097, 25.186], [0.798, 3.846, 25.613], [3.239, 3.847, 25.554], [0.754, 4.261, 17.61], [2.079, 7.171, 21.417], [8.44, 2.099, 23.601], [4.112, 8.134, 17.802], [6.101, 3.551, 18.57], [3.24, 7.348, 25.557], [9.856, 7.345, 24.086], [4.607, 3.849, 24.081], [0.749, 8.962, 20.648], [9.728, 3.687, 22.018], [4.377, 3.938, 22.015], [2.815, 5.245, 21.365], [0.468, 5.596, 23.799], [3.694, 3.687, 19.593], [5.564, 8.812, 16.326], [4.476, 5.978, 20.329], [0.468, 2.096, 23.8], [3.557, 2.012, 21.361], [3.085, 9.291, 16.419], [1.885, 3.417, 21.536], [0.8, 7.345, 25.61], [1.945, 9.094, 25.184], [9.856, 3.845, 24.086], [8.013, 7.621, 15.921], [8.489, 7.348, 25.56], [8.49, 0.346, 25.558], [4.084, 8.762, 19.858], [2.802, 4.524, 17.864], [4.608, 0.349, 24.082], [2.894, 9.279, 21.507], [5.719, 9.098, 23.795], [5.64, 2.202, 20.645], [8.44, 5.6, 23.6], [10.094, 7.062, 18.583], [7.413, 9.318, 13.952], [2.074, 8.097, 18.486], [6.822, 0.733, 15.385], [1.799, 5.518, 14.577], [9.732, 3.643, 18.385], [7.025, 8.344, 21.288], [9.506, 7.226, 21.779], [10.307, 3.349, 12.327], [0.476, 2.405, 19.208], [8.209, 9.992, 17.046], [8.618, 2.262, 19.934], [4.871, 2.097, 18.558], [9.475, 4.774, 19.746], [9.334, 2.027, 14.646], [9.11, 9.596, 19.383], [1.011, 7.413, 19.669], [0.011, 5.668, 15.052], [7.164, 9.28, 15.786], [2.485, 7.148, 14.694], [5.652, 7.561, 20.488], [1.708, 9.166, 15.274], [0.951, 0.178, 15.454], [8.856, 4.825, 17.236], [1.879, 0.725, 21.427], [3.857, 2.728, 17.234], [7.958, 2.156, 15.645], [1.777, 5.615, 19.57], [6.045, 0.794, 18.095], [7.131, 3.58, 15.203], [0.393, 8.129, 16.022], [2.624, 4.515, 15.808], [5.953, 7.839, 18.705]]}, "structure_after_r2SCAN": {"cell_angstrom": [10.5, 10.5, 31.0], "elements": "Si Si O O Si O Si O O O O O Si O O O Si O O O O Si O O Si O O O O O Si O O O O O O Si O O Si O O O Si O O O O O O Si O Si O O O Si O Si Si O Si Si Si Si Si O Si O Si O O O O Hf O Hf O O Hf O O Hf Hf Hf O Hf Hf O Hf O O O O O O O O Hf Hf O O O Hf Hf O Hf O O O O O Hf O O Hf Hf O O O Hf O O O O O Hf O O O Hf Hf O O O O Hf Hf Hf O O O O O O O W W O O O O O O W O O O W O W O W W O O O O W O O O O O O", "tags": "11101100101010010100111100111001100011101110011100100000011110100000011022212222111112112111122221212221221222112112221111211121112221221121212111111111111111111111111111111111", "positions_angstrom": [[9.763, 7.509, 11.698], [10.003, 4.653, 11.371], [9.467, 7.648, 10.114], [8.092, 8.083, 7.854], [0.218, 2.891, 9.151], [8.375, 7.562, 12.534], [3.524, 4.917, 7.879], [3.116, 3.634, 6.935], [1.971, 9.502, 10.564], [4.098, 6.416, 5.388], [4.091, 3.178, 11.46], [0.769, 2.7, 5.958], [1.372, 9.781, 12.054], [2.774, 8.664, 6.358], [2.64, 6.227, 7.52], [7.654, 1.389, 9.8], [5.498, 5.743, 6.02], [0.227, 4.327, 9.936], [1.29, 6.825, 5.432], [4.812, 10.078, 5.952], [4.364, 8.408, 10.277], [4.439, 4.56, 10.686], [10.509, 6.085, 11.95], [3.919, 0.476, 10.937], [6.309, 0.128, 6.146], [5.06, 5.32, 7.526], [5.691, 8.02, 12.564], [4.313, 5.976, 11.48], [3.416, 4.612, 9.439], [6.863, 2.955, 7.589], [2.055, 2.389, 6.915], [5.18, 2.007, 9.36], [2.191, 4.586, 13.32], [10.346, 6.828, 7.773], [1.585, 2.335, 8.473], [8.13, 5.674, 8.867], [0.848, 0.785, 12.356], [7.476, 0.892, 11.344], [6.103, 1.568, 11.865], [6.619, 6.899, 5.964], [10.231, 1.828, 11.846], [10.332, 1.772, 10.228], [6.56, 6.87, 10.478], [3.594, 10.123, 8.387], [2.75, 7.057, 6.127], [8.372, 4.819, 11.239], [6.004, 4.41, 10.202], [7.353, 9.782, 11.536], [6.418, 1.572, 5.387], [9.166, 7.465, 5.532], [8.751, 1.318, 12.214], [3.431, 10.082, 6.78], [10.021, 4.987, 6.021], [7.791, 7.989, 6.246], [2.642, 0.963, 6.417], [6.151, 4.342, 5.412], [6.517, 0.387, 7.731], [5.166, 7.333, 11.188], [0.146, 8.739, 12.233], [3.474, 9.742, 9.975], [4.801, 1.818, 10.934], [9.66, 3.036, 7.942], [7.261, 5.418, 10.21], [9.029, 7.041, 8.693], [10.364, 6.546, 6.162], [6.956, 3.012, 5.956], [6.589, 1.735, 8.616], [8.534, 3.008, 5.56], [9.867, 3.431, 6.367], [9.622, 2.779, 17.628], [7.186, 8.643, 12.675], [7.341, 9.453, 5.693], [6.641, 8.141, 25.821], [9.033, 9.89, 23.814], [3.833, 1.14, 25.769], [8.721, 1.318, 18.953], [6.312, 2.891, 24.01], [10.45, 1.137, 24.3], [6.64, 1.141, 25.822], [3.784, 9.892, 23.812], [10.269, 7.02, 16.81], [7.779, 4.726, 21.967], [7.493, 6.841, 20.808], [1.059, 2.964, 21.252], [9.197, 6.221, 21.716], [7.784, 9.89, 25.399], [8.034, 1.074, 20.906], [8.362, 2.812, 21.82], [5.199, 8.141, 24.295], [4.908, 1.009, 22.231], [9.473, 10.051, 21.451], [10.253, 1.391, 22.15], [4.281, 6.685, 17.776], [6.312, 6.39, 24.009], [3.783, 2.892, 23.812], [1.391, 1.138, 25.825], [3.783, 6.394, 23.813], [4.38, 1.84, 19.674], [9.081, 4.642, 25.774], [6.296, 5.112, 20.606], [2.536, 6.388, 25.4], [6.64, 4.642, 25.823], [1.061, 9.889, 24.012], [2.431, 9.463, 13.244], [7.786, 6.39, 25.4], [2.536, 2.888, 25.4], [5.116, 8.545, 22.227], [7.785, 2.89, 25.4], [1.391, 4.639, 25.828], [3.831, 4.641, 25.768], [1.08, 5.446, 17.756], [2.649, 7.96, 21.616], [9.033, 2.892, 23.815], [4.697, 8.572, 17.89], [6.736, 4.369, 18.81], [3.833, 8.141, 25.771], [10.448, 8.138, 24.3], [5.2, 4.642, 24.296], [1.509, 9.774, 20.7], [10.306, 4.43, 22.217], [4.989, 4.72, 22.242], [3.415, 6.049, 21.616], [1.061, 6.389, 24.013], [4.305, 4.38, 19.837], [6.299, 9.652, 16.783], [5.036, 6.728, 20.562], [1.06, 2.889, 24.015], [4.204, 2.802, 21.543], [3.98, 9.078, 15.998], [2.496, 4.231, 21.788], [1.392, 8.139, 25.824], [2.537, 9.887, 25.399], [10.448, 4.638, 24.301], [8.822, 8.349, 16.269], [9.082, 8.141, 25.774], [9.082, 1.139, 25.772], [4.686, 9.485, 20.013], [3.201, 5.078, 18.114], [5.2, 1.142, 24.297], [3.516, 10.063, 21.674], [6.311, 9.892, 24.009], [6.314, 2.996, 20.856], [9.033, 6.393, 23.815], [10.728, 7.812, 18.821], [7.286, 9.193, 14.204], [2.726, 8.796, 18.489], [7.788, 0.996, 15.039], [2.038, 5.62, 14.666], [10.232, 4.422, 18.594], [7.561, 9.264, 21.343], [10.068, 8.07, 22.012], [10.341, 3.378, 12.305], [1.37, 3.581, 19.323], [8.855, 10.9, 17.047], [9.49, 3.006, 20.071], [5.565, 2.875, 18.765], [9.901, 5.55, 19.958], [10.279, 2.336, 14.803], [9.739, 10.289, 19.55], [1.703, 8.185, 19.778], [0.289, 5.978, 15.165], [7.778, 9.81, 15.881], [2.794, 7.179, 14.297], [6.192, 8.341, 20.676], [2.404, 9.202, 15.116], [1.891, 0.276, 15.533], [9.163, 5.414, 17.498], [2.5, 1.564, 21.519], [4.491, 3.452, 17.469], [8.91, 2.307, 15.805], [2.389, 6.369, 19.803], [6.807, 1.651, 18.252], [7.993, 3.716, 15.515], [1.187, 8.286, 16.123], [2.892, 4.901, 16.073], [6.462, 8.26, 18.86]]}, "run_times": ["melt and quench of 2 cells with the learned potential PET-MAD, 64 runs (176 atoms): 2,266 to 5,828 s each on 4 vCPUs (AMD EPYC, Intel Xeon).", "r²SCAN relaxation, 126 runs (176 atoms): 113 to 816 s each on 16 vCPUs (AMD EPYC, Intel Xeon).", "HSE06 single point, 4 runs (176 atoms): 574 to 992 s each on 16 vCPUs (AMD EPYC, Intel Xeon).", "r²SCAN relaxation (176 atoms): 554 s on 16 vCPUs (AMD EPYC)."]}